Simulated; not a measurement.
{"formula": "BaP3", "space_group": "C2/m", "property": "dielectric response", "method": {"name": "r²SCAN perturbation theory for the field, and r²SCAN+rVV10 finite displacements for the vibrations, at 0 K", "program": "dft", "known_error": "In our tests against measurements, in r²SCAN, electronic permittivities of main-group and closed-shell compounds were typically 4% too high (65 crystals), and static ones under 20 were 4% off (85, mostly measured at room temperature)."}, "notes": ["In our tests on crystals that have gaps under 1.5 eV and no Pb or Bi, the electronic permittivity was up to 40% off.", "The indices and the reflectance, at normal incidence, hold well below the gap and above the vibrations, and the polarisability is by Clausius and Mossotti's relation. A single permittivity is a mean over directions, and the single index and the reflectance follow from the mean electronic permittivity. The principal indices are listed lowest first, and the birefringence is their spread.", "Tensors have x along a and y in the plane of a and b, and a Born tensor is that of the atom at its site's listed position, with a row for each direction of the field. An element's sites are numbered in the structure's order.", "The listed frequencies are harmonic, at Γ and transverse, with each degenerate set given once. Stability away from Γ wasn't calculated."], "caution": "The crystal's structure or ground state is in some doubt; see the notes after the results.", "structure": {"cell": {"a": 11.673, "b": 7.665, "c": 4.765, "beta": 112.65}, "sites": [["Ba", "4i", 0.173, 0, 0.314], ["P", "4i", 0.408, 0, 0.0197], ["P", "8j", 0.0839, 0.2668, 0.7095]], "relaxed_in": "r²SCAN+rVV10", "starting_structure": "a calculated one from the Materials Project"}, "values": {"static_permittivity": 14.0, "electronic_permittivity": 8.86, "ionic_permittivity": 5.11, "refractive_index": 2.98, "principal_refractive_indices": [2.799, 3.005, 3.114], "birefringence": 0.315, "reflectance_below_the_gap": 0.247, "electronic_polarisability_Å3_per_formula_unit": 17.0, "static_permittivity_tensor": [[13.3, 0, -1.3], [0, 15.0, 0], [-1.3, 0, 13.6]], "electronic_permittivity_tensor": [[8.17, 0, -0.72], [0, 9.03, 0], [-0.72, 0, 9.36]], "born_charges_e": [{"site": "Ba", "mean": 2.91, "tensor": [[2.99, 0, -0.24], [0, 3.06, 0], [-0.34, 0, 2.69]]}, {"site": "P1", "mean": 0.01, "tensor": [[-0.34, 0, -0.46], [0, 0.64, 0], [-0.51, 0, -0.27]]}, {"site": "P2", "mean": -1.46, "tensor": [[-1.32, -0.11, 0.35], [-0.09, -1.85, -0.24], [0.43, 0.05, -1.21]]}], "infrared_active_frequencies_cm-1": [119, 122, 130, 190, 190, 309, 403, 415, 427], "permittivity_that_each_adds": [1.32, 1.82, 1.45, 0.3, 0.04, 0.02, 0.04, 0.03, 0.09], "other_optical_frequencies_cm-1": [68, 80, 91, 105, 175, 208, 243, 255, 364, 421, 440, 450], "highest_polar_longitudinal_frequency_cm-1": 434}, "ground_state": {"method": "r²SCAN+rVV10", "program": "dft", "energy_above_hull_meV_per_atom": 0, "magnetic_order": "none"}, "notes_on_the_results": {"notes": ["Of the 5.11 that the ions add to the mean permittivity, 1.82 comes from the vibration at 122 cm⁻¹ (kinetic energy 60% P and 40% Ba), 1.45 from that at 130 cm⁻¹ (61% P and 39% Ba) and 1.32 from that at 119 cm⁻¹ (60% P and 40% Ba). The polar vibrations' mean frequency, weighted by what each adds and taken over inverse squares, is 128 cm⁻¹.", "The lowest optical vibration's kinetic energy is 59% Ba and 41% P, and the highest one's 100% P.", "The structure's symmetry forbids piezoelectricity.", "The remaining notes are on the crystal's structure and ground state.", "At its size, the gap in r²SCAN+rVV10 is typically 20 to 40% too narrow, by our tests, and can be under half the real one."]}, "run_times": {"this_property": ["r²SCAN+rVV10 finite-difference Γ-point phonons with their ground state (8 atoms, 120 k-points): 3.1 min on 16 vCPUs (AMD EPYC).", "r²SCAN DFPT permittivity and Born charges with their ground state (8 atoms, 120 k-points, 480-point k-mesh for the field's response in a reduced basis): 2.1 min on 16 vCPUs (AMD EPYC).", "Together these used 83 vCPU-minutes."]}}